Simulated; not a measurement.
{"formula": "W8Mn", "space_group": "I4/mmm", "property": "electric field gradients and quadrupole couplings", "method": {"name": "r²SCAN", "program": "dft", "known_error": "In our tests on 74 crystals, none a known magnet or with a U, 83 quadrupole couplings lay typically 10% from the measured ones, but small ones can be far off, and in four salts with nearly degenerate d orbitals Fe's Mössbauer splittings were mostly 1.6 to 3 times too large."}, "notes": ["The gradients are for atoms at rest. Vzz is the tensor's principal value of largest size. A coupling is the size of eQVzz/h, for the isotope's tabulated quadrupole moment Q (Stone, IAEA, INDC(NDS)-0833, 2021). A site's number counts its element's sites in the structure's order.", "Spin–orbit coupling is left out, which can move the gradients at and beside W. In our tests it moved some heavy elements' by next to nothing, and Bi's in Bi₂Se₃ by over half.", "We haven't compared a gradient at W1 and W2 with measurement, so the known error doesn't cover it.", "The gradients are those of the magnetic state, whose order, uneven filling of the orbitals or slight distortion can give a site a gradient or an asymmetry that the structure's symmetry forbids. Where it makes a site's atoms differ, the largest is given. An NQR line leaves out the hyperfine field of that order, which would split it.", "The remaining notes are on the crystal's structure and ground state.", "r²SCAN can give a metal moments that are too large, or that the real one lacks, and can choose the wrong order."], "caution": "Some of these results are doubtful; see the notes after them.", "structure": {"cell": {"a": 9.419, "c": 3.166}, "sites": [["W", "8h", 0.3344, 0.3344, 0], ["W", "8i", 0.331, 0, 0], ["Mn", "2a", 0, 0, 0]], "relaxed_in": "r²SCAN", "starting_structure": "a calculated one from the Alexandria database"}, "values": {"sites": {"W1": {"Vzz_1e21_V_per_m2": -4.15, "asymmetry": 0.58}, "W2": {"Vzz_1e21_V_per_m2": 0.55, "asymmetry": 0.14}, "Mn": {"Vzz_1e21_V_per_m2": -0.92, "asymmetry": 0.0, "Vzz_axis": "along c", "isotope": "55Mn", "quadrupole_coupling_size_MHz": 7.34, "highest_NQR_line_MHz": 2.2}}}, "ground_state": {"method": "r²SCAN", "program": "dft", "energy_above_hull_meV_per_atom": 84, "magnetic_order": "ferromagnetic", "kind_of_order_is_decided_in_this_method": false}, "notes_on_the_results": {"notes": ["By Löwdin's projections, Mn's d orbitals hold 5.66 electrons, and dxy + dx²−y² − (dxz + dyz)/2 − dz² is 0.00, with z along the axis of Vzz. These counts move charge from anions to cations, so they compare only between sites with like neighbours, and to about 0.03 electron. A positive imbalance makes Vzz more positive, but uneven p orbitals, which aren't counted, often outweigh it.", "At W1 and W2, a coarser mesh of k-points may change the gradient by up to a quarter, or by 0.04 × 10²¹ V/m² where it is small.", "The remaining notes are on the crystal's structure and ground state.", "The magnetic order is undecided, since the lowest states are too close to rank with confidence."]}, "run_times": {"this_property": ["r²SCAN single point with electric field gradients, 2 runs (9 atoms, spin-polarised): 49 s (1,440 k-points) and 1.7 min (3,000 k-points) on 16 vCPUs.", "r²SCAN single point (9 atoms, 768 k-points, spin-polarised): 37 s on 16 vCPUs (AMD EPYC).", "Together these used 51 vCPU-minutes."]}}